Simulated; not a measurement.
{"formula": "Mg3Al", "space_group": "I4/mmm", "property": "optical response and colour of a metal", "method": {"name": "r²SCAN", "program": "dft", "known_error": "In our tests on 21 metals, its reflectance near 633 nm missed the measured one by 4 percentage points in the median, but by 19 to 28 in copper, TiN and AuAl₂, and in an earlier test by 38 in VN."}, "notes": ["The spectrum is that of independent particles, without local fields or spin–orbit coupling. The free electrons' damping isn't calculated, but taken as 0.1 eV. The transitions between bands are smeared by 0.1 eV, and their lifetimes, which would smooth peaks and dips, are left out.", "A reflectance is a flat surface's at normal incidence, and the colour is that of its mirror reflection in daylight. They and ε are means over polarisations. The film is free-standing and has that mean ε, and the sunlight is AM1.5G. The sphere is far smaller than the wavelength, and a value for a range is a mean over photon energy.", "The lowest plasmon is taken as the first energy at which ε₁ rises through zero with an ε₂ under 2, or under 5 if that zero is sharp. The strongest peak of energy loss can lie far higher. Over 8 eV ε₁ often grazes zero, so the plasmon can be many eV wide, and another zero could have counted. Its energy hasn't been tested against measurement."], "caution": "The crystal's structure or ground state is in some doubt; see the notes after the results.", "values": {"unscreened_plasma_energy_of_free_electrons_eV": 8.11, "least_unscreened_plasma_energy_over_polarisations_eV": 8.02, "polarisation_of_plasmon_and_onset": "none, as they are those of the mean ε", "lowest_plasmon_eV": 12.11, "interband_onset_eV": null, "reflectance_percent": {"450 nm": 88, "550 nm": 87, "633 nm": 87, "650 nm": 87}, "permittivity_at_633_nm": {"ε1": -33, "ε2": 16}, "interband_ε2": {"0.5 eV": 56, "0.75 eV": 58, "1 eV": 61, "1.25 eV": 56, "1.5 eV": 31, "2 eV": 14, "3 eV": 4.2, "5 eV": 0.83}, "plasmonic_quality_−ε1/ε2_at_633_nm": 2.1, "colour_CIELAB": {"L*": 95, "a*": 0, "b*": 0, "C*": 0}, "sunlight_absorbed_by_an_opaque_piece_percent": 13, "daylight_through_a_10_nm_film_percent": 18, "width_of_hyperbolic_range_eV": 0.0, "absorption_of_a_small_sphere_in_water_um2_per_um3": {"400 to 700 nm": 5.2, "700 to 1350 nm": 1.3}, "mean_interband_ε2_from_800_to_2500_nm": 54}, "structure": {"cell": {"a": 4.363, "c": 8.698}, "sites": [["Mg", "2a", 0, 0, 0], ["Mg", "4d", 0, 0.5, 0.25], ["Al", "2b", 0, 0, 0.5]], "relaxed_in": "r²SCAN", "starting_structure": "a calculated one from the Alexandria database"}, "ground_state": {"method": "r²SCAN", "program": "dft", "energy_above_hull_meV_per_atom": 34, "magnetic_order": "none"}, "notes_on_the_results": {"notes": ["The free electrons' plasma energy is 8.11 eV (8.0 across c and 8.3 along c). With the transitions between bands, the lowest plasmon lies at 12.11 eV, where the mean ε₁ rises through zero and ε₂, with the free electrons' part, is 0.06.", "Up to 8 eV, the mean ε₂ of the transitions between bands has a local peak of 73 at 0.9 eV. It is already over 1 at 0.3 eV, the lowest energy that is looked at, so no onset is given. But it falls under 1 higher up. Counting only energies below 5 eV, it stays there longest from 4.72 eV, and that stretch lasts up to 20 eV, as far as is looked. A clear window, in which it stays under 1 just above the plasmon, is looked for only where the plasmon lies under 5 eV.", "At 633 nm, depending on the polarisation, it reflects 85% across c and 90% along c, a contrast of 5 points.", "The absorption of a small sphere of it in water has no strong, clear peak between 0.5 and 5 eV, but rises to 151 μm² per μm³ by 5 eV. The sphere's plasmon needs ε₁ near −3.5 and a small ε₂.", "The remaining notes are on the crystal's structure and ground state.", "Another structure of this formula, one from the Materials Project in space group P6_3/mmc, lies 15 meV per atom below the crystal."]}, "run_times": {"this_property": ["r²SCAN single point with independent-particle optics (4 atoms, 800 k-points, 400-point k-mesh for the optics, 43 bands, k·p interpolation between the k-points): 32 s on 4 vCPUs (Intel Xeon)."]}}